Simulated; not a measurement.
{"formula": "CsLiAc2Se4", "space_group": "Cmcm", "property": "electric field gradients and quadrupole couplings", "method": {"name": "r²SCAN+rVV10", "program": "dft", "known_error": "In our tests on 74 crystals, 83 quadrupole couplings of various elements lay typically 10% from the measured ones, and within 25% four times in five, though small ones can be far off."}, "notes": ["The gradients are for atoms at rest. Vzz is the tensor's principal value of largest size. A coupling is the size of eQVzz/h, for the isotope's tabulated quadrupole moment Q (Stone, IAEA, INDC(NDS)-0833, 2021). A site's number counts its element's sites in the structure's order.", "We haven't compared a gradient at Ac with measurement, so the known error doesn't cover it.", "The values leave out spin–orbit coupling.", "The remaining notes are on the crystal's structure and ground state.", "The gap in r²SCAN+rVV10 is typically 20 to 30% too narrow, by our tests."], "caution": "Some of these results are doubtful; see the notes after them.", "values": {"sites": {"Cs": {"Vzz_1e21_V_per_m2": -2.86, "asymmetry": 0.2, "isotope": "133Cs", "quadrupole_coupling_size_MHz": 0.237, "highest_NQR_line_MHz": 0.051}, "Li": {"Vzz_1e21_V_per_m2": -0.054, "asymmetry": 0.27, "Vzz_axis": "along a", "isotope": "7Li", "quadrupole_coupling_size_MHz": 0.052, "highest_NQR_line_MHz": 0.026}, "Ac": {"Vzz_1e21_V_per_m2": 5.79, "asymmetry": 0.53}, "Se1": {"Vzz_1e21_V_per_m2": 2.45, "asymmetry": 0.51}, "Se2": {"Vzz_1e21_V_per_m2": 3.18, "asymmetry": 0.62}, "Se3": {"Vzz_1e21_V_per_m2": 1.48, "asymmetry": 0.97}}}, "structure": {"cell": {"a": 4.532, "b": 15.237, "c": 15.44}, "sites": [["Cs", "4c", 0, 0.1057, 0.25], ["Li", "4c", 0, 0.8321, 0.25], ["Ac", "8f", 0, 0.3661, 0.0595], ["Se", "4a", 0, 0, 0], ["Se", "4c", 0, 0.4182, 0.25], ["Se", "8f", 0, 0.2603, 0.6112]], "relaxed_in": "r²SCAN+rVV10", "starting_structure": "a calculated one from the Alexandria database"}, "ground_state": {"method": "r²SCAN+rVV10", "program": "dft", "energy_above_hull_meV_per_atom": 2, "magnetic_order": "none"}, "notes_on_the_results": {"notes": ["Where the asymmetry is near 1, Vzz's sign and axis say little."]}, "run_times": {"this_property": ["r²SCAN+rVV10 single point with electric field gradients (16 atoms, 80 k-points): 32 s on 16 vCPUs (Intel Xeon)."]}}